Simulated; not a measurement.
{"formula": "Cs2K4Mg2O5", "space_group": "C2/m", "property": "Bader charges", "method": {"name": "r²SCAN, with Bader's analysis of the density", "program": "our DFT code", "known_error": "In our tests on over 100 crystals, our DFT code's and VASP's mean charges of an element differed by 0.01 e in the median, and by about 0.3 e at most, in perchlorates, where our DFT code's match a calculation with all the electrons."}, "notes": ["Sites are numbered by element in the order of the structure's list, and are given only where an element's atoms differ by 0.05 e or more.", "A Bader charge is not an oxidation state: in a salt it's usually smaller, and in an alloy it also counts how the atoms share the space.", "Our own script averages the atoms' charges, and gives any maximum of the density on a bond between two like atoms of a non-metal or metalloid to those atoms.", "The remaining notes are on the crystal's structure and ground state.", "The gap in r²SCAN is typically 20 to 30% too narrow, by our tests."], "values": {"mean_charges_e": {"Cs": 0.74, "K": 0.8, "Mg": 1.68, "O": -1.61}, "charges_of_unlike_sites_e": {"O1": -1.66, "O2": -1.59}, "mean_basin_volumes_Å3": {"Cs": 36.9, "K": 20.5, "Mg": 6.4, "O": 22.5}}, "structure": {"cell": {"a": 6.942, "b": 11.689, "c": 6.93, "beta": 91.21}, "sites": [["Cs", "4i", 0.3262, 0, 0.3099], ["K", "4g", 0, 0.2362, 0], ["K", "4h", 0, 0.2295, 0.5], ["Mg", "4i", 0.1983, 0, 0.8155], ["O", "2a", 0, 0, 0], ["O", "8j", 0.205, 0.3585, 0.2729]], "relaxed_in": "r²SCAN", "starting_structure": "a calculated one from the Open Quantum Materials Database"}, "ground_state": {"method": "r²SCAN", "program": "our DFT code", "energy_above_hull_meV_per_atom": 63, "magnetic_order": "none"}, "run_times": {"this_property": ["Our DFT code, r²SCAN single point with Bader charges (13 atoms, 128 k-points): 38 s on 4 vCPUs (Intel Xeon)."]}}